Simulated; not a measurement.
{"formula": "NiTi2O2(PO4)2", "space_group": "P2_1/c", "property": "infrared spectrum", "method": {"name": "r²SCAN+U (U = 2.4 eV on Ni and 1.4 eV on Ti), from the harmonic vibrations at Γ and the Born charges, with those charges from Berry phases, and with the electronic permittivity in HSE06", "program": "dft", "known_error": "In our tests of r²SCAN on 200 measured infrared and Raman lines of 41 crystals, half of the frequencies were within 1.6% and nine in ten within 7%, soft ones worst, but no intensity was compared with a measurement; none of those tests was on a magnet."}, "notes": ["By symmetry, the optical modes are 21Ag + 21Bg, seen in Raman spectra alone; and 23Au + 22Bu, seen in infrared spectra alone.", "Only a few kinds of bond are examined in naming a mode's motion, so it may also stretch others.", "The lines are at their harmonic, transverse frequencies. Stability away from Γ wasn't calculated. Intensities are areas, averaged over directions and for a mole of the formula as it's written. A relative one has the largest as 100, and is null where symmetry forbids the line. Brackets give the direction of the field that is absorbed. Only the main shares of the kinetic energy are given.", "The remaining notes are on the crystal's structure and ground state.", "In our tests on oxides of divalent Mn or Ni, the gap in r²SCAN with a U was mostly too narrow, by up to 1.8 eV.", "r²SCAN+U can choose the wrong magnetic order, or give one to a crystal that really has none."], "caution": "Some of these results are doubtful; see the notes after them.", "values": {"infrared_active_lines": 45, "strongest_line_cm-1": 660, "its_intensity_km_per_mol": 3691, "total_intensity_km_per_mol": 20076, "highest_polar_longitudinal_frequency_cm-1": 1232, "lines": [{"frequency_cm-1": 110, "symmetry": "Bg", "relative_intensity": null, "raman_active": true, "kinetic_energy": "O 91%", "motion": "turns PO₄ groups"}, {"frequency_cm-1": 122, "symmetry": "Au (∥ b)", "relative_intensity": 0, "raman_active": false, "kinetic_energy": "O 55%, Ni 35%"}, {"frequency_cm-1": 131, "symmetry": "Ag", "relative_intensity": null, "raman_active": true, "kinetic_energy": "O 74%, Ti 21%", "motion": "turns PO₄ groups"}, {"frequency_cm-1": 142, "symmetry": "Au (∥ b)", "relative_intensity": 0, "raman_active": false, "kinetic_energy": "O 48%, Ni 35%"}, {"frequency_cm-1": 149, "symmetry": "Bu (⊥ b)", "relative_intensity": 0, "raman_active": false, "kinetic_energy": "O 57%, Ti 27%"}, {"frequency_cm-1": 151, "symmetry": "Ag", "relative_intensity": null, "raman_active": true, "kinetic_energy": "O 69%, P 21%", "motion": "shifts PO₄ groups"}, {"frequency_cm-1": 153, "symmetry": "Bg", "relative_intensity": null, "raman_active": true, "kinetic_energy": "O 67%, Ti 19%"}, {"frequency_cm-1": 156, "symmetry": "Ag", "relative_intensity": null, "raman_active": true, "kinetic_energy": "O 52%, Ti 40%"}, {"frequency_cm-1": 166, "symmetry": "Au (∥ b)", "relative_intensity": 0, "raman_active": false, "kinetic_energy": "O 38%, Ni 37%"}, {"frequency_cm-1": 179, "symmetry": "Bg", "relative_intensity": null, "raman_active": true, "kinetic_energy": "O 75%, Ti 16%"}, {"frequency_cm-1": 182, "symmetry": "Bu (⊥ b)", "relative_intensity": 0, "raman_active": false, "kinetic_energy": "O 52%, Ni 40%"}, {"frequency_cm-1": 187, "symmetry": "Ag", "relative_intensity": null, "raman_active": true, "kinetic_energy": "Ti 48%, O 43%"}, {"frequency_cm-1": 195, "symmetry": "Bu (⊥ b)", "relative_intensity": 5, "raman_active": false, "kinetic_energy": "Ni 67%, O 20%"}, {"frequency_cm-1": 206, "symmetry": "Au (∥ b)", "relative_intensity": 0, "raman_active": false, "kinetic_energy": "Ni 48%, O 44%"}, {"frequency_cm-1": 210, "symmetry": "Bg", "relative_intensity": null, "raman_active": true, "kinetic_energy": "O 72%, P 17%"}, {"frequency_cm-1": 210, "symmetry": "Ag", "relative_intensity": null, "raman_active": true, "kinetic_energy": "O 76%, P 19%", "motion": "shifts PO₄ groups"}, {"frequency_cm-1": 225, "symmetry": "Bu (⊥ b)", "relative_intensity": 12, "raman_active": false, "kinetic_energy": "O 44%, Ni 28%, Ti 20%"}, {"frequency_cm-1": 227, "symmetry": "Au (∥ b)", "relative_intensity": 0, "raman_active": false, "kinetic_energy": "O 61%, Ni 23%"}, {"frequency_cm-1": 232, "symmetry": "Bu (⊥ b)", "relative_intensity": 0, "raman_active": false, "kinetic_energy": "O 57%, Ni 30%"}, {"frequency_cm-1": 232, "symmetry": "Au (∥ b)", "relative_intensity": 0, "raman_active": false, "kinetic_energy": "O 58%, Ni 19%"}, {"frequency_cm-1": 234, "symmetry": "Bg", "relative_intensity": null, "raman_active": true, "kinetic_energy": "O 67%, Ti 29%"}, {"frequency_cm-1": 245, "symmetry": "Ag", "relative_intensity": null, "raman_active": true, "kinetic_energy": "O 49%, Ti 49%"}, {"frequency_cm-1": 249, "symmetry": "Au (∥ b)", "relative_intensity": 3, "raman_active": false, "kinetic_energy": "O 61%, Ni 20%, Ti 17%"}, {"frequency_cm-1": 266, "symmetry": "Bu (⊥ b)", "relative_intensity": 0, "raman_active": false, "kinetic_energy": "O 49%, Ti 31%"}, {"frequency_cm-1": 273, "symmetry": "Ag", "relative_intensity": null, "raman_active": true, "kinetic_energy": "O 79%, Ti 21%"}, {"frequency_cm-1": 278, "symmetry": "Bg", "relative_intensity": null, "raman_active": true, "kinetic_energy": "O 74%, P 18%"}, {"frequency_cm-1": 285, "symmetry": "Bu (⊥ b)", "relative_intensity": 0, "raman_active": false, "kinetic_energy": "O 54%, Ni 35%"}, {"frequency_cm-1": 298, "symmetry": "Bu (⊥ b)", "relative_intensity": 4, "raman_active": false, "kinetic_energy": "O 68%, Ti 19%"}, {"frequency_cm-1": 298, "symmetry": "Bg", "relative_intensity": null, "raman_active": true, "kinetic_energy": "O 59%, Ti 37%"}, {"frequency_cm-1": 308, "symmetry": "Au (∥ b)", "relative_intensity": 0, "raman_active": false, "kinetic_energy": "O 66%, Ni 20%"}, {"frequency_cm-1": 317, "symmetry": "Ag", "relative_intensity": null, "raman_active": true, "kinetic_energy": "O 66%, P 21%"}, {"frequency_cm-1": 320, "symmetry": "Au (∥ b)", "relative_intensity": 5, "raman_active": false, "kinetic_energy": "O 62%, Ti 26%"}, {"frequency_cm-1": 327, "symmetry": "Bu (⊥ b)", "relative_intensity": 7, "raman_active": false, "kinetic_energy": "O 65%, Ti 26%"}, {"frequency_cm-1": 331, "symmetry": "Bg", "relative_intensity": null, "raman_active": true, "kinetic_energy": "O 69%, Ti 23%"}, {"frequency_cm-1": 337, "symmetry": "Bu (⊥ b)", "relative_intensity": 21, "raman_active": false, "kinetic_energy": "O 62%, Ti 22%"}, {"frequency_cm-1": 340, "symmetry": "Au (∥ b)", "relative_intensity": 2, "raman_active": false, "kinetic_energy": "O 71%, Ti 17%"}, {"frequency_cm-1": 344, "symmetry": "Ag", "relative_intensity": null, "raman_active": true, "kinetic_energy": "O 88%"}, {"frequency_cm-1": 346, "symmetry": "Bg", "relative_intensity": null, "raman_active": true, "kinetic_energy": "O 70%, Ti 27%"}, {"frequency_cm-1": 361, "symmetry": "Ag", "relative_intensity": null, "raman_active": true, "kinetic_energy": "O 83%"}, {"frequency_cm-1": 362, "symmetry": "Bu (⊥ b)", "relative_intensity": 46, "raman_active": false, "kinetic_energy": "O 67%, Ti 30%"}, {"frequency_cm-1": 372, "symmetry": "Bu (⊥ b)", "relative_intensity": 3, "raman_active": false, "kinetic_energy": "O 89%"}, {"frequency_cm-1": 373, "symmetry": "Au (∥ b)", "relative_intensity": 2, "raman_active": false, "kinetic_energy": "O 68%, Ti 27%"}, {"frequency_cm-1": 381, "symmetry": "Ag", "relative_intensity": null, "raman_active": true, "kinetic_energy": "O 72%, Ti 24%"}, {"frequency_cm-1": 389, "symmetry": "Au (∥ b)", "relative_intensity": 18, "raman_active": false, "kinetic_energy": "O 73%"}, {"frequency_cm-1": 390, "symmetry": "Bg", "relative_intensity": null, "raman_active": true, "kinetic_energy": "O 89%"}, {"frequency_cm-1": 392, "symmetry": "Bu (⊥ b)", "relative_intensity": 3, "raman_active": false, "kinetic_energy": "O 88%", "motion": "bends PO₄ groups"}, {"frequency_cm-1": 400, "symmetry": "Ag", "relative_intensity": null, "raman_active": true, "kinetic_energy": "O 92%", "motion": "bends PO₄ groups"}, {"frequency_cm-1": 401, "symmetry": "Bg", "relative_intensity": null, "raman_active": true, "kinetic_energy": "O 70%, Ti 25%"}, {"frequency_cm-1": 408, "symmetry": "Au (∥ b)", "relative_intensity": 16, "raman_active": false, "kinetic_energy": "Ti 49%, O 41%"}, {"frequency_cm-1": 425, "symmetry": "Bg", "relative_intensity": null, "raman_active": true, "kinetic_energy": "O 59%, Ti 40%"}, {"frequency_cm-1": 439, "symmetry": "Au (∥ b)", "relative_intensity": 5, "raman_active": false, "kinetic_energy": "O 71%, Ti 22%"}, {"frequency_cm-1": 451, "symmetry": "Ag", "relative_intensity": null, "raman_active": true, "kinetic_energy": "O 92%", "motion": "bends PO₄ groups"}, {"frequency_cm-1": 469, "symmetry": "Au (∥ b)", "relative_intensity": 3, "raman_active": false, "kinetic_energy": "O 84%", "motion": "bends PO₄ groups"}, {"frequency_cm-1": 483, "symmetry": "Bg", "relative_intensity": null, "raman_active": true, "kinetic_energy": "O 75%, Ti 15%", "motion": "bends PO₄ groups"}, {"frequency_cm-1": 491, "symmetry": "Bu (⊥ b)", "relative_intensity": 9, "raman_active": false, "kinetic_energy": "O 83%", "motion": "bends PO₄ groups"}, {"frequency_cm-1": 543, "symmetry": "Au (∥ b)", "relative_intensity": 3, "raman_active": false, "kinetic_energy": "O 65%, P 32%", "motion": "bends PO₄ groups"}, {"frequency_cm-1": 571, "symmetry": "Bu (⊥ b)", "relative_intensity": 5, "raman_active": false, "kinetic_energy": "O 66%, P 25%", "motion": "bends PO₄ groups"}, {"frequency_cm-1": 575, "symmetry": "Bg", "relative_intensity": null, "raman_active": true, "kinetic_energy": "O 68%, P 31%", "motion": "bends PO₄ groups"}, {"frequency_cm-1": 579, "symmetry": "Ag", "relative_intensity": null, "raman_active": true, "kinetic_energy": "O 73%, P 23%", "motion": "bends PO₄ groups"}, {"frequency_cm-1": 603, "symmetry": "Bu (⊥ b)", "relative_intensity": 4, "raman_active": false, "kinetic_energy": "O 55%, P 37%", "motion": "bends PO₄ groups"}, {"frequency_cm-1": 615, "symmetry": "Ag", "relative_intensity": null, "raman_active": true, "kinetic_energy": "O 60%, P 29%", "motion": "bends PO₄ groups"}, {"frequency_cm-1": 620, "symmetry": "Au (∥ b)", "relative_intensity": 0, "raman_active": false, "kinetic_energy": "O 67%, P 27%", "motion": "bends PO₄ groups"}, {"frequency_cm-1": 623, "symmetry": "Bg", "relative_intensity": null, "raman_active": true, "kinetic_energy": "O 73%, P 24%", "motion": "bends PO₄ groups"}, {"frequency_cm-1": 628, "symmetry": "Ag", "relative_intensity": null, "raman_active": true, "kinetic_energy": "O 63%, P 25%", "motion": "bends PO₄ groups"}, {"frequency_cm-1": 629, "symmetry": "Bu (⊥ b)", "relative_intensity": 2, "raman_active": false, "kinetic_energy": "O 65%, P 24%", "motion": "bends PO₄ groups"}, {"frequency_cm-1": 633, "symmetry": "Au (∥ b)", "relative_intensity": 0, "raman_active": false, "kinetic_energy": "O 60%, P 31%", "motion": "bends PO₄ groups"}, {"frequency_cm-1": 637, "symmetry": "Bg", "relative_intensity": null, "raman_active": true, "kinetic_energy": "O 60%, P 29%", "motion": "bends PO₄ groups"}, {"frequency_cm-1": 660, "symmetry": "Bu (⊥ b)", "relative_intensity": 100, "raman_active": false, "kinetic_energy": "O 85%", "motion": "stretches Ti–O"}, {"frequency_cm-1": 671, "symmetry": "Ag", "relative_intensity": null, "raman_active": true, "kinetic_energy": "O 84%", "motion": "stretches Ti–O"}, {"frequency_cm-1": 815, "symmetry": "Au (∥ b)", "relative_intensity": 3, "raman_active": false, "kinetic_energy": "O 75%, Ti 22%", "motion": "stretches Ti–O"}, {"frequency_cm-1": 819, "symmetry": "Bg", "relative_intensity": null, "raman_active": true, "kinetic_energy": "O 73%, Ti 22%", "motion": "stretches Ti–O"}, {"frequency_cm-1": 987, "symmetry": "Ag", "relative_intensity": null, "raman_active": true, "kinetic_energy": "O 62%, P 38%", "motion": "stretches P–O antisymmetrically"}, {"frequency_cm-1": 992, "symmetry": "Bu (⊥ b)", "relative_intensity": 53, "raman_active": false, "kinetic_energy": "O 64%, P 36%", "motion": "stretches P–O antisymmetrically"}, {"frequency_cm-1": 996, "symmetry": "Bg", "relative_intensity": null, "raman_active": true, "kinetic_energy": "O 69%, P 30%", "motion": "stretches P–O antisymmetrically"}, {"frequency_cm-1": 998, "symmetry": "Au (∥ b)", "relative_intensity": 8, "raman_active": false, "kinetic_energy": "O 63%, P 36%", "motion": "stretches P–O antisymmetrically"}, {"frequency_cm-1": 1006, "symmetry": "Au (∥ b)", "relative_intensity": 80, "raman_active": false, "kinetic_energy": "O 63%, P 36%", "motion": "stretches P–O antisymmetrically"}, {"frequency_cm-1": 1008, "symmetry": "Ag", "relative_intensity": null, "raman_active": true, "kinetic_energy": "O 64%, P 36%", "motion": "stretches P–O antisymmetrically"}, {"frequency_cm-1": 1031, "symmetry": "Bu (⊥ b)", "relative_intensity": 72, "raman_active": false, "kinetic_energy": "O 65%, P 34%", "motion": "stretches P–O antisymmetrically"}, {"frequency_cm-1": 1042, "symmetry": "Bg", "relative_intensity": null, "raman_active": true, "kinetic_energy": "O 77%, P 22%", "motion": "stretches P–O"}, {"frequency_cm-1": 1046, "symmetry": "Au (∥ b)", "relative_intensity": 6, "raman_active": false, "kinetic_energy": "O 90%", "motion": "stretches P–O"}, {"frequency_cm-1": 1049, "symmetry": "Bu (⊥ b)", "relative_intensity": 25, "raman_active": false, "kinetic_energy": "O 93%", "motion": "stretches P–O"}, {"frequency_cm-1": 1051, "symmetry": "Ag", "relative_intensity": null, "raman_active": true, "kinetic_energy": "O 73%, P 27%", "motion": "stretches P–O"}, {"frequency_cm-1": 1073, "symmetry": "Ag", "relative_intensity": null, "raman_active": true, "kinetic_energy": "O 86%", "motion": "stretches P–O"}, {"frequency_cm-1": 1073, "symmetry": "Bg", "relative_intensity": null, "raman_active": true, "kinetic_energy": "O 74%, P 24%", "motion": "stretches P–O"}, {"frequency_cm-1": 1127, "symmetry": "Bg", "relative_intensity": null, "raman_active": true, "kinetic_energy": "O 68%, P 31%", "motion": "stretches P–O antisymmetrically"}, {"frequency_cm-1": 1131, "symmetry": "Au (∥ b)", "relative_intensity": 1, "raman_active": false, "kinetic_energy": "O 70%, P 29%", "motion": "stretches P–O antisymmetrically"}, {"frequency_cm-1": 1146, "symmetry": "Bu (⊥ b)", "relative_intensity": 14, "raman_active": false, "kinetic_energy": "O 66%, P 33%", "motion": "stretches P–O antisymmetrically"}]}, "structure": {"cell": {"a": 7.354, "b": 7.355, "c": 7.299, "beta": 119.21}, "sites": [["Ni", "2a", 0, 0, 0], ["Ti", "4e", 0.2641, 0.2229, 0.79], ["P", "4e", 0.246, 0.6252, 0.9947], ["O", "4e", 0.0589, 0.7456, 0.408], ["O", "4e", 0.2196, 0.0014, 0.3147], ["O", "4e", 0.2285, 0.1605, 0.0015], ["O", "4e", 0.2565, 0.511, 0.1751], ["O", "4e", 0.4433, 0.739, 0.0737]], "relaxed_in": "r²SCAN+U (U = 2.4 eV on Ni and 1.4 eV on Ti)", "starting_structure": "a calculated one from the Materials Project"}, "ground_state": {"method": "r²SCAN+U", "program": "dft", "energy_above_hull_meV_per_atom": 0, "magnetic_order": "ferromagnetic", "kind_of_order_is_decided_in_this_method": false}, "notes_on_the_results": {"notes": ["The field's k-mesh was a little too coarse. So HSE06's response is corrected by half of the change that PBEsol+U shows from that mesh to a converged one, since HSE06's electronic permittivity changed by about that share in our tests. Uncorrected, the mean electronic permittivity is 3.62. In our tests HSE06's electronic permittivity was 5% below the measured one in MnO, and 7 to 25% below PBEsol+U's in four oxides.", "The Born charges, as means over directions and each element's atoms, are 2.23 for Ni, 5.21 for Ti, 4.60 for P and −2.19 for O. A line's dipole needn't follow from the mean Born charges, since their principal values run from 3.99 to 6.46 for Ti and from −4.80 to −0.90 for O.", "The remaining notes are on the crystal's structure and ground state.", "The magnetic order is undecided, since the lowest states are too close to rank with confidence."]}, "run_times": {"this_property": ["r²SCAN+U finite-difference Γ-point phonons with their ground state (30 atoms, 36 k-points, spin-polarised): 28 min on 16 vCPUs (AMD EPYC).", "r²SCAN+U single point with Berry-phase polarisation, 46 runs (30 atoms, 36 k-points, spin-polarised): 68 s to 2.9 min each on 16 vCPUs (AMD EPYC), summing to 93 min.", "HSE06 single point (30 atoms, 8 k-points, spin-polarised): 40 s on 16 vCPUs (AMD EPYC).", "HSE06 DFPT permittivity and Born charges with their ground state (30 atoms, 8 k-points, spin-polarised): 31 min on 16 vCPUs (AMD EPYC).", "PBEsol+U single point (30 atoms, 36 k-points, spin-polarised): 40 s on 4 vCPUs (AMD EPYC).", "PBEsol+U single point (30 atoms, 5×5×5 k-mesh, spin-polarised): 24 s on 16 vCPUs (AMD EPYC).", "PBEsol+U single point with band energies, 3 runs (30 atoms, 5×5×5 k-mesh, spin-polarised): from 29 s (bands at 25 k-points) to 41 s (bands at 76 k-points) on 16 vCPUs (AMD EPYC), summing to 1.7 min.", "PBEsol+U DFPT permittivity and Born charges with their ground state, 2 runs (30 atoms, spin-polarised): 88 s (8 k-points) and 4.9 min (36 k-points, 4×4×4 k-mesh for the field's response in a reduced basis) on 16 vCPUs (AMD EPYC).", "Together these used 43 vCPU-hours."]}}